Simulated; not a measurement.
{"formula": "Ta4AlC3", "space_group": "P6_3/mmc", "property": "optical phonons", "units": {"highest phonon at Γ without LO–TO splitting": "cm⁻¹", "highest phonon at Γ with LO–TO splitting": "cm⁻¹"}, "notes": ["The starting structure is a measured one from the Crystallography Open Database, with 16 atoms in the primitive cell.", "Two forms have this group. This is α, of the Ti₄AlN₃ type, and β is calculated apart.", "A method without structure_from relaxed the crystal itself. Its time sums all of its runs on this crystal, with any search of magnetic orders. A method with structure_from starts from that ground state, whose runs its time leaves out, and so does one with relaxed_again_from, which then relaxes the crystal by its own method. Runs on elements and free atoms, which many crystals share, are mostly left out too. Machines differ, so like runs' times can differ severalfold. K-points are counted before symmetry."], "calculated": {"learned potentials": [{"method": "PET-MAD, harmonic, on a structure that the potential relaxed and DFT didn't", "program": "the learned potential PET-MAD", "relaxed_again_from": "r²SCAN", "calculation": "harmonic phonons in a learned potential", "values": {"highest phonon at Γ without LO–TO splitting": 643}, "vCPU_hours": 0.11, "longest_run": "phonopy, phonon spectrum and thermal properties from given force constants (16 atoms): 2 s on 4 vCPUs (AMD EPYC)"}, {"method": "PET-OMAD, harmonic, on a structure that the potential relaxed and DFT didn't", "program": "the learned potential PET-OMAD", "relaxed_again_from": "r²SCAN", "calculation": "harmonic phonons in a learned potential", "values": {"highest phonon at Γ without LO–TO splitting": 700}, "vCPU_hours": 0.084, "longest_run": "phonopy, phonon spectrum and thermal properties from given force constants (16 atoms): 2 s on 4 vCPUs (AMD EPYC)"}, {"method": "PET-OMat, harmonic, on a structure that the potential relaxed and DFT didn't", "program": "the learned potential PET-OMat", "relaxed_again_from": "r²SCAN", "calculation": "harmonic phonons in a learned potential", "values": {"highest phonon at Γ without LO–TO splitting": 693}, "vCPU_hours": 0.077, "longest_run": "phonopy, phonon spectrum and thermal properties from given force constants (16 atoms): 2 s on 4 vCPUs (AMD EPYC)"}], "the local density approximation": [{"method": "LDA", "program": "our DFT code", "structure_from": "LDA", "calculation": "lattice dynamics at Γ", "qualified_as": {"highest phonon at Γ with LO–TO splitting": "the same as without the splitting, since it is a metal in LDA"}, "values": {"highest phonon at Γ without LO–TO splitting": 703, "highest phonon at Γ with LO–TO splitting": 703}, "vCPU_hours": 0.79, "longest_run": "Our DFT code, LDA DFPT Γ-point phonons with their ground state (16 atoms, 768 k-points): 3.0 min on 16 vCPUs (AMD EPYC)"}], "GGAs": [{"method": "AM05", "program": "VASP 6.6.1", "structure_from": "AM05", "calculation": "lattice dynamics at Γ", "qualified_as": {"highest phonon at Γ with LO–TO splitting": "the same as without the splitting, since it is a metal in AM05"}, "values": {"highest phonon at Γ without LO–TO splitting": 696, "highest phonon at Γ with LO–TO splitting": 696}}, {"method": "BLYP", "program": "our DFT code", "structure_from": "BLYP", "calculation": "lattice dynamics at Γ", "qualified_as": {"highest phonon at Γ with LO–TO splitting": "the same as without the splitting, since it is a metal in BLYP"}, "values": {"highest phonon at Γ without LO–TO splitting": 638, "highest phonon at Γ with LO–TO splitting": 638}, "vCPU_hours": 0.49, "longest_run": "Our DFT code, BLYP DFPT Γ-point phonons with their ground state (16 atoms, 512 k-points): 1.9 min on 16 vCPUs (AMD EPYC)"}, {"method": "PBE", "program": "our DFT code", "structure_from": "PBE", "calculation": "lattice dynamics at Γ", "qualified_as": {"highest phonon at Γ with LO–TO splitting": "the same as without the splitting, since it is a metal in PBE"}, "values": {"highest phonon at Γ without LO–TO splitting": 671, "highest phonon at Γ with LO–TO splitting": 671}, "vCPU_hours": 0.9, "longest_run": "Our DFT code, PBE DFPT Γ-point phonons with their ground state (16 atoms, 512 k-points): 3.4 min on 16 vCPUs (Intel Xeon)"}, {"method": "PBEsol", "program": "our DFT code", "structure_from": "PBEsol", "calculation": "lattice dynamics at Γ", "qualified_as": {"highest phonon at Γ with LO–TO splitting": "the same as without the splitting, since it is a metal in PBEsol"}, "values": {"highest phonon at Γ without LO–TO splitting": 692, "highest phonon at Γ with LO–TO splitting": 692}, "vCPU_hours": 0.55, "longest_run": "Our DFT code, PBEsol DFPT Γ-point phonons with their ground state (16 atoms, 512 k-points): 2.1 min on 16 vCPUs (AMD EPYC)"}, {"method": "PBEsol, harmonic, on the crystal relaxed again in that", "program": "our DFT code", "relaxed_again_from": "r²SCAN", "calculation": "harmonic phonons", "values": {"highest phonon at Γ without LO–TO splitting": 692}, "vCPU_hours": 28, "longest_run": "Our DFT code, PBEsol single point (64 atoms, 128 k-points): 5.7 min on 16 vCPUs (AMD EPYC)"}, {"method": "revPBE", "program": "our DFT code", "structure_from": "revPBE", "calculation": "lattice dynamics at Γ", "qualified_as": {"highest phonon at Γ with LO–TO splitting": "the same as without the splitting, since it is a metal in revPBE"}, "values": {"highest phonon at Γ without LO–TO splitting": 663, "highest phonon at Γ with LO–TO splitting": 663}, "vCPU_hours": 0.64, "longest_run": "Our DFT code, revPBE DFPT Γ-point phonons with their ground state (16 atoms, 512 k-points): 2.4 min on 16 vCPUs (AMD EPYC)"}, {"method": "RPBE", "program": "our DFT code", "structure_from": "RPBE", "calculation": "lattice dynamics at Γ", "qualified_as": {"highest phonon at Γ with LO–TO splitting": "the same as without the splitting, since it is a metal in RPBE"}, "values": {"highest phonon at Γ without LO–TO splitting": 660, "highest phonon at Γ with LO–TO splitting": 660}, "vCPU_hours": 0.8, "longest_run": "Our DFT code, RPBE DFPT Γ-point phonons with their ground state (16 atoms, 512 k-points): 3.0 min on 16 vCPUs (Intel Xeon)"}], "GGAs with dispersion forces": [{"method": "BEEF-vdW", "program": "VASP 6.6.1", "structure_from": "BEEF-vdW", "calculation": "lattice dynamics at Γ", "qualified_as": {"highest phonon at Γ with LO–TO splitting": "the same as without the splitting, since it is a metal in BEEF-vdW"}, "values": {"highest phonon at Γ without LO–TO splitting": 668, "highest phonon at Γ with LO–TO splitting": 668}}, {"method": "optB86b-vdW", "program": "VASP 6.6.1", "structure_from": "optB86b-vdW", "calculation": "lattice dynamics at Γ", "qualified_as": {"highest phonon at Γ with LO–TO splitting": "the same as without the splitting, since it is a metal in optB86b-vdW"}, "values": {"highest phonon at Γ without LO–TO splitting": 680, "highest phonon at Γ with LO–TO splitting": 680}}, {"method": "optB88-vdW", "program": "VASP 6.6.1", "structure_from": "optB88-vdW", "calculation": "lattice dynamics at Γ", "qualified_as": {"highest phonon at Γ with LO–TO splitting": "the same as without the splitting, since it is a metal in optB88-vdW"}, "values": {"highest phonon at Γ without LO–TO splitting": 668, "highest phonon at Γ with LO–TO splitting": 668}}, {"method": "PBE+D3", "program": "our DFT code", "structure_from": "PBE+D3", "calculation": "lattice dynamics at Γ", "qualified_as": {"highest phonon at Γ with LO–TO splitting": "the same as without the splitting, since it is a metal in PBE+D3"}, "values": {"highest phonon at Γ without LO–TO splitting": 691, "highest phonon at Γ with LO–TO splitting": 691}, "vCPU_hours": 0.76, "longest_run": "Our DFT code, PBE+D3 DFPT Γ-point phonons with their ground state (16 atoms, 512 k-points): 2.9 min on 16 vCPUs (Intel Xeon)"}, {"method": "rev-vdW-DF2", "program": "VASP 6.6.1", "structure_from": "rev-vdW-DF2", "calculation": "lattice dynamics at Γ", "qualified_as": {"highest phonon at Γ with LO–TO splitting": "the same as without the splitting, since it is a metal in rev-vdW-DF2"}, "values": {"highest phonon at Γ without LO–TO splitting": 679, "highest phonon at Γ with LO–TO splitting": 679}}, {"method": "revPBE+D3", "program": "our DFT code", "structure_from": "revPBE+D3", "calculation": "lattice dynamics at Γ", "qualified_as": {"highest phonon at Γ with LO–TO splitting": "the same as without the splitting, since it is a metal in revPBE+D3"}, "values": {"highest phonon at Γ without LO–TO splitting": 701, "highest phonon at Γ with LO–TO splitting": 701}, "vCPU_hours": 1.2, "longest_run": "Our DFT code, revPBE+D3 DFPT Γ-point phonons with their ground state (16 atoms, 768 k-points): 4.3 min on 16 vCPUs (AMD EPYC)"}, {"method": "rVV10", "program": "VASP 6.6.1", "structure_from": "rVV10", "calculation": "lattice dynamics at Γ", "qualified_as": {"highest phonon at Γ with LO–TO splitting": "the same as without the splitting, since it is a metal in rVV10"}, "values": {"highest phonon at Γ without LO–TO splitting": 651, "highest phonon at Γ with LO–TO splitting": 651}}, {"method": "vdW-DF-cx", "program": "VASP 6.6.1", "structure_from": "vdW-DF-cx", "calculation": "lattice dynamics at Γ", "qualified_as": {"highest phonon at Γ with LO–TO splitting": "the same as without the splitting, since it is a metal in vdW-DF-cx"}, "values": {"highest phonon at Γ without LO–TO splitting": 688, "highest phonon at Γ with LO–TO splitting": 688}}, {"method": "vdW-DF3-opt2", "program": "VASP 6.6.1", "structure_from": "vdW-DF3-opt2", "calculation": "lattice dynamics at Γ", "qualified_as": {"highest phonon at Γ with LO–TO splitting": "the same as without the splitting, since it is a metal in vdW-DF3-opt2"}, "values": {"highest phonon at Γ without LO–TO splitting": 681, "highest phonon at Γ with LO–TO splitting": 681}}], "meta-GGAs": [{"method": "OFR2", "program": "VASP 6.6.1", "structure_from": "OFR2", "calculation": "lattice dynamics at Γ", "qualified_as": {"highest phonon at Γ with LO–TO splitting": "the same as without the splitting, since it is a metal in OFR2"}, "values": {"highest phonon at Γ without LO–TO splitting": 673, "highest phonon at Γ with LO–TO splitting": 673}}, {"method": "revTPSS", "program": "VASP 6.6.1", "structure_from": "revTPSS", "calculation": "lattice dynamics at Γ", "qualified_as": {"highest phonon at Γ with LO–TO splitting": "the same as without the splitting, since it is a metal in revTPSS"}, "values": {"highest phonon at Γ without LO–TO splitting": 691, "highest phonon at Γ with LO–TO splitting": 691}}, {"method": "r²SCAN", "program": "our DFT code", "structure_from": "r²SCAN", "calculation": "lattice dynamics at Γ", "qualified_as": {"highest phonon at Γ with LO–TO splitting": "the same as without the splitting, since it is a metal in r²SCAN"}, "values": {"highest phonon at Γ without LO–TO splitting": 680, "highest phonon at Γ with LO–TO splitting": 680}, "vCPU_hours": 1.2, "longest_run": "Our DFT code, r²SCAN DFPT Γ-point phonons with their ground state (16 atoms, 512 k-points): 4.4 min on 16 vCPUs (AMD EPYC)"}, {"method": "r²SCAN+D3", "program": "our DFT code", "structure_from": "r²SCAN+D3", "calculation": "lattice dynamics at Γ", "qualified_as": {"highest phonon at Γ with LO–TO splitting": "the same as without the splitting, since it is a metal in r²SCAN+D3"}, "values": {"highest phonon at Γ without LO–TO splitting": 688, "highest phonon at Γ with LO–TO splitting": 688}, "vCPU_hours": 1.0, "longest_run": "Our DFT code, r²SCAN+D3 DFPT Γ-point phonons with their ground state (16 atoms, 512 k-points): 3.8 min on 16 vCPUs (AMD EPYC)"}, {"method": "r²SCAN+D4", "program": "our DFT code", "structure_from": "r²SCAN+D4", "calculation": "lattice dynamics at Γ", "qualified_as": {"highest phonon at Γ with LO–TO splitting": "the same as without the splitting, since it is a metal in r²SCAN+D4"}, "values": {"highest phonon at Γ without LO–TO splitting": 683, "highest phonon at Γ with LO–TO splitting": 683}, "vCPU_hours": 0.7, "longest_run": "Our DFT code, r²SCAN+D4 finite-difference Γ-point phonons with their ground state (16 atoms, 512 k-points): 2.6 min on 16 vCPUs (Intel Xeon)"}, {"method": "r²SCAN+rVV10", "program": "our DFT code", "structure_from": "r²SCAN+rVV10", "calculation": "lattice dynamics at Γ", "qualified_as": {"highest phonon at Γ with LO–TO splitting": "the same as without the splitting, since it is a metal in r²SCAN+rVV10"}, "values": {"highest phonon at Γ without LO–TO splitting": 686, "highest phonon at Γ with LO–TO splitting": 686}, "vCPU_hours": 1.3, "longest_run": "Our DFT code, r²SCAN+rVV10 finite-difference Γ-point phonons with their ground state (16 atoms, 512 k-points): 4.8 min on 16 vCPUs (Intel Xeon)"}, {"method": "r²SCAN, harmonic", "program": "our DFT code", "structure_from": "r²SCAN", "calculation": "harmonic phonons", "qualified_as": {"highest phonon at Γ with LO–TO splitting": "the same as without the splitting, since it is a metal in r²SCAN"}, "values": {"highest phonon at Γ without LO–TO splitting": 680, "highest phonon at Γ with LO–TO splitting": 680}, "vCPU_hours": 51, "longest_run": "Our DFT code, r²SCAN single point (64 atoms, 128 k-points): 9.4 min on 16 vCPUs (Intel Xeon)"}], "hybrid functionals": [{"method": "B3LYP", "program": "our DFT code", "structure_from": "B3LYP", "calculation": "lattice dynamics at Γ", "qualified_as": {"highest phonon at Γ with LO–TO splitting": "the same as without the splitting, since it is a metal in B3LYP"}, "values": {"highest phonon at Γ without LO–TO splitting": 682, "highest phonon at Γ with LO–TO splitting": 682}, "vCPU_hours": 25, "longest_run": "Our DFT code, B3LYP finite-difference Γ-point phonons with their ground state (16 atoms, 512 k-points): 47 min on 32 vCPUs (Intel Xeon)"}, {"method": "HSE06", "program": "our DFT code", "structure_from": "HSE06", "calculation": "lattice dynamics at Γ", "qualified_as": {"highest phonon at Γ with LO–TO splitting": "the same as without the splitting, since it is a metal in HSE06"}, "values": {"highest phonon at Γ without LO–TO splitting": 701, "highest phonon at Γ with LO–TO splitting": 701}, "vCPU_hours": 17, "longest_run": "Our DFT code, HSE06 finite-difference Γ-point phonons with their ground state (16 atoms, 512 k-points): 31 min on 32 vCPUs (AMD EPYC)"}, {"method": "HSE06+D3", "program": "our DFT code", "structure_from": "HSE06+D3", "calculation": "lattice dynamics at Γ", "qualified_as": {"highest phonon at Γ with LO–TO splitting": "the same as without the splitting, since it is a metal in HSE06+D3"}, "values": {"highest phonon at Γ without LO–TO splitting": 727, "highest phonon at Γ with LO–TO splitting": 727}, "vCPU_hours": 299, "longest_run": "Our DFT code, HSE06+D3 finite-difference Γ-point phonons with their ground state (16 atoms, 768 k-points): 9.3 h on 32 vCPUs (AMD EPYC)"}, {"method": "HSEsol", "program": "our DFT code", "structure_from": "HSEsol", "calculation": "lattice dynamics at Γ", "qualified_as": {"highest phonon at Γ with LO–TO splitting": "the same as without the splitting, since it is a metal in HSEsol"}, "values": {"highest phonon at Γ without LO–TO splitting": 714, "highest phonon at Γ with LO–TO splitting": 714}, "vCPU_hours": 269, "longest_run": "Our DFT code, HSEsol finite-difference Γ-point phonons with their ground state (16 atoms, 768 k-points): 8.4 h on 32 vCPUs (AMD EPYC)"}, {"method": "r²SCANh", "program": "our DFT code", "structure_from": "r²SCANh", "calculation": "lattice dynamics at Γ", "qualified_as": {"highest phonon at Γ with LO–TO splitting": "the same as without the splitting, since it is a metal in r²SCANh"}, "values": {"highest phonon at Γ without LO–TO splitting": 691, "highest phonon at Γ with LO–TO splitting": 691}, "vCPU_hours": 17, "longest_run": "Our DFT code, r²SCANh finite-difference Γ-point phonons with their ground state (16 atoms, 512 k-points): 31 min on 32 vCPUs (AMD EPYC)"}]}, "without_a_value": [{"methods": ["the dielectric response, on r²SCAN in our DFT code"], "why": "Our set-up doesn't run it: A permittivity needs an insulator, and this crystal has no gap, or almost none. That goes by its ground state in r²SCAN, and not by the real crystal."}, {"methods": ["the dielectric response, on HSE06 in our DFT code"], "why": "Our set-up doesn't run it: A permittivity needs an insulator, and this crystal has no gap, or almost none. That goes by its ground state in HSE06, and not by the real crystal."}, {"methods": ["the dielectric response, on HSE06+D3 in our DFT code"], "why": "Our set-up doesn't run it: A permittivity needs an insulator, and this crystal has no gap, or almost none. That goes by its ground state in HSE06+D3, and not by the real crystal."}, {"methods": ["the dielectric response, on HSEsol in our DFT code"], "why": "Our set-up doesn't run it: A permittivity needs an insulator, and this crystal has no gap, or almost none. That goes by its ground state in HSEsol, and not by the real crystal."}, {"methods": ["the dielectric response, on PBE0 in our DFT code"], "why": "Our set-up doesn't run it: A permittivity needs an insulator, and this crystal has no gap, or almost none. That goes by its ground state in PBE0, and not by the real crystal."}, {"methods": ["the dielectric response, on B3LYP in our DFT code"], "why": "Our set-up doesn't run it: A permittivity needs an insulator, and this crystal has no gap, or almost none. That goes by its ground state in B3LYP, and not by the real crystal."}, {"methods": ["the dielectric response, on r²SCANh in our DFT code"], "why": "Our set-up doesn't run it: A permittivity needs an insulator, and this crystal has no gap, or almost none. That goes by its ground state in r²SCANh, and not by the real crystal."}, {"methods": ["the dielectric response, on r²SCAN0 in our DFT code"], "why": "Our set-up doesn't run it: A permittivity needs an insulator, and this crystal has no gap, or almost none. That goes by its ground state in r²SCAN0, and not by the real crystal."}, {"methods": ["the dielectric response, on LDA in our DFT code"], "why": "Our set-up doesn't run it: A permittivity needs an insulator, and this crystal has no gap, or almost none. That goes by its ground state in LDA, and not by the real crystal."}, {"methods": ["the dielectric response, on PBEsol in our DFT code"], "why": "Our set-up doesn't run it: A permittivity needs an insulator, and this crystal has no gap, or almost none. That goes by its ground state in PBEsol, and not by the real crystal."}, {"methods": ["the dielectric response, on RPBE in our DFT code"], "why": "Our set-up doesn't run it: A permittivity needs an insulator, and this crystal has no gap, or almost none. That goes by its ground state in RPBE, and not by the real crystal."}, {"methods": ["the dielectric response, on revPBE in our DFT code"], "why": "Our set-up doesn't run it: A permittivity needs an insulator, and this crystal has no gap, or almost none. That goes by its ground state in revPBE, and not by the real crystal."}, {"methods": ["the dielectric response, on BLYP in our DFT code"], "why": "Our set-up doesn't run it: A permittivity needs an insulator, and this crystal has no gap, or almost none. That goes by its ground state in BLYP, and not by the real crystal."}, {"methods": ["the dielectric response, on revPBE+D3 in our DFT code"], "why": "Our set-up doesn't run it: A permittivity needs an insulator, and this crystal has no gap, or almost none. That goes by its ground state in revPBE+D3, and not by the real crystal."}, {"methods": ["the dielectric response, on r²SCAN+rVV10 in our DFT code"], "why": "Our set-up doesn't run it: A permittivity needs an insulator, and this crystal has no gap, or almost none. That goes by its ground state in r²SCAN+rVV10, and not by the real crystal."}, {"methods": ["the dielectric response, on r²SCAN+D3 in our DFT code"], "why": "Our set-up doesn't run it: A permittivity needs an insulator, and this crystal has no gap, or almost none. That goes by its ground state in r²SCAN+D3, and not by the real crystal."}, {"methods": ["the dielectric response, on r²SCAN+D4 in our DFT code"], "why": "Our set-up doesn't run it: A permittivity needs an insulator, and this crystal has no gap, or almost none. That goes by its ground state in r²SCAN+D4, and not by the real crystal."}, {"methods": ["the dielectric response, on PBE in our DFT code"], "why": "Our set-up doesn't run it: A permittivity needs an insulator, and this crystal has no gap, or almost none. That goes by its ground state in PBE, and not by the real crystal."}, {"methods": ["the dielectric response, on PBE+D3 in our DFT code"], "why": "Our set-up doesn't run it: A permittivity needs an insulator, and this crystal has no gap, or almost none. That goes by its ground state in PBE+D3, and not by the real crystal."}, {"methods": ["lattice dynamics at Γ, on PBE0 in our DFT code"], "why": "It gave no result. It stopped with an error."}, {"methods": ["lattice dynamics at Γ, on r²SCAN0 in our DFT code"], "why": "It gave no result. The electrons, or their response, did not reach self-consistency."}, {"methods": ["lattice dynamics at Γ, on vdW-DF2 in VASP", "lattice dynamics at Γ, on LAK in VASP", "lattice dynamics at Γ, on SCAN in VASP", "lattice dynamics at Γ, on MS2 in VASP", "lattice dynamics at Γ, on r²SCAN-L in VASP"], "why": "It gave no result. The electrons did not reach self-consistency in VASP."}]}